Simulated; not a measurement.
{"material": "amorphous Si₅₀B₂₂Zn₁₈Al₁₀ oxide", "nominal_atomic_percent": {"Al": 3.76, "B": 8.27, "O": 62.41, "Si": 18.8, "Zn": 6.77}, "how_its_cells_were_made": "The learned potential PET-MAD-S 1.6 cooled 6 melts of about 100 atoms (starting temperature 4200 to 4500 K) at 120 K/ps, with its pressure corrected to DFT's, to 45% of their starting temperature, and then to 300 K in a few ps. VASP, in r²SCAN+rVV10 without spin, then relaxed each glass's atoms and volume at 0 K. Springs kept the hot anions from pairing. So fast a quench leaves more disorder than a real glass has, and the composition may really crystallise or unmix.", "cell": "Number 4 of 6. One cell's values scatter about the glass's.", "atoms_in_the_cell": {"Al": 4, "B": 8, "O": 62, "Si": 19, "Zn": 6}, "structure": {"method": "A learned potential's quench, last relaxed in r²SCAN+rVV10 by our DFT code.", "cubic_cell_side_angstrom": 11.05, "positions_angstrom": {"Al": [[5.2, 7.24, 10.16], [0.71, 7.59, 2.22], [2.24, 6.99, 10.53], [10.47, 10.39, 5.45]], "B": [[6.44, 7.9, 2.86], [1.99, 6.73, 4.26], [4.84, 3.54, 8.36], [9.67, 1.14, 2.35], [0.15, 4.05, 9.91], [10.57, 6.18, 0.19], [6.08, 2.86, 4.01], [10.74, 10.02, 2.57]], "O": [[9.57, 4.73, 4.34], [6.0, 6.73, 2.25], [5.82, 3.23, 9.27], [9.4, 6.49, 0.69], [10.63, 2.98, 10.55], [2.54, 5.91, 9.26], [10.86, 9.77, 3.86], [10.7, 2.01, 1.94], [8.62, 1.6, 3.02], [0.6, 1.41, 7.62], [10.54, 6.93, 3.17], [5.85, 5.86, 5.41], [10.09, 6.97, 5.69], [0.67, 7.44, 7.58], [2.95, 10.81, 8.71], [2.36, 4.87, 6.86], [2.32, 7.13, 2.93], [9.04, 9.74, 6.17], [1.88, 2.73, 0.72], [3.01, 0.79, 5.39], [6.33, 1.74, 0.91], [1.02, 3.79, 8.91], [7.99, 10.08, 10.91], [3.89, 1.04, 0.35], [7.43, 9.79, 8.31], [10.09, 5.38, 7.76], [7.05, 7.98, 6.49], [6.79, 4.35, 0.44], [0.85, 9.83, 6.38], [7.31, 8.75, 2.22], [10.87, 5.3, 10.25], [9.54, 2.92, 7.22], [7.7, 4.87, 6.88], [10.32, 1.09, 5.39], [6.52, 3.51, 2.87], [8.26, 4.24, 9.28], [2.96, 8.56, 7.37], [0.51, 0.64, 10.76], [5.15, 3.96, 7.1], [6.08, 0.41, 9.74], [5.58, 10.18, 0.91], [6.62, 7.85, 11.0], [1.71, 5.42, 4.42], [9.15, 7.84, 8.02], [3.83, 6.92, 0.28], [3.55, 3.49, 8.77], [0.53, 9.27, 1.68], [5.99, 5.82, 9.5], [4.37, 3.43, 1.34], [5.14, 1.9, 4.04], [4.61, 8.61, 9.31], [8.02, 6.84, 4.2], [2.95, 1.61, 2.8], [0.66, 3.28, 5.67], [1.94, 7.69, 5.18], [5.91, 8.19, 4.1], [3.17, 3.37, 4.78], [8.7, 0.93, 9.22], [2.09, 8.68, 9.99], [9.86, 10.88, 1.98], [0.78, 6.82, 0.59], [6.73, 3.3, 5.13]], "Si": [[8.91, 4.3, 7.78], [2.37, 4.56, 8.44], [6.33, 4.5, 6.15], [3.28, 2.19, 1.33], [1.96, 4.2, 5.46], [1.57, 8.39, 6.6], [3.24, 9.26, 8.82], [3.52, 1.83, 4.34], [9.58, 6.32, 4.3], [6.74, 4.44, 9.81], [5.99, 3.23, 1.36], [5.44, 0.58, 0.16], [10.24, 6.91, 7.28], [0.43, 2.03, 0.54], [7.61, 10.88, 9.49], [6.91, 9.26, 0.71], [8.19, 8.91, 7.21], [10.81, 2.18, 6.45], [6.73, 7.22, 5.13]], "Zn": [[7.55, 6.37, 0.95], [2.23, 0.36, 7.05], [4.08, 6.78, 2.14], [10.5, 1.15, 9.1], [8.93, 3.21, 3.76], [1.15, 9.97, 11.0]]}}, "density": {"method": "The volume that VASP's r²SCAN+rVV10 gave after the learned potential's quench.", "known_error": "It was 4% from the measured density (root mean square) in 45 oxide glasses and dense films.", "g_per_cm3": 2.6}, "thermal_conductivity": {"method": "Calculated by the harmonic theory of Allen and Feldman, in r²SCAN+rVV10 without spin, by our plane-wave PAW DFT code. That relaxed the cell's atoms again at its volume, to 0.003 eV/Å, and found its force constants by perturbation theory, at 500 eV and Γ. They were interpolated to 4×4×4 wavevectors, with the long-ranged forces of the Born charges. A mode's diffusivity sums its couplings to the others by the heat flux, and we gave that sum's delta function a Gaussian's standard deviation of 1.5 meV, which is four spacings of the lower half of the modes. The modes have Bose–Einstein statistics, and the structure is frozen at every temperature. Anharmonicity, the long free paths of sound waves, any electrons' heat and a film's interfaces are left out.", "known_error": "It usually reads low, and it failed its check on films. For about 55 bulk oxide glasses at room temperature, it gave a median 0.8 of the measured value, and 0.65 to 1.1 for eight in ten. About a quarter of those were measured as diffusivities, which we multiplied by our own heat capacities. For 19 oxide and nitride films the median was 0.8 too, but that range was 0.5 to 1.6, and it predicted the changes between one laboratory's films no better than assuming none. In–Zn and In–Ga–Zn oxides read 0.45 to 0.75, and no oxide of Hf or Zr could be checked. Other temperatures are nearly unchecked, and the cold values can be much lower still, as Si₃N₄'s was at 100 K.", "at_300_k_w_per_m_k": 0.732, "along_x_y_and_z_at_300_k_w_per_m_k": [0.664, 0.711, 0.822], "by_temperature_w_per_m_k": {"100 K": 0.395, "150 K": 0.525, "200 K": 0.616, "250 K": 0.682, "300 K": 0.732, "400 K": 0.803, "500 K": 0.848, "600 K": 0.878}}, "dielectric_response": {"method": "Perturbation theory in r²SCAN+rVV10 by our DFT code, on a shifted 2×2×2 mesh, with the ions' part from the harmonic modes at Γ. One soft mode can dominate that part in a cell.", "known_error": "These weren't themselves checked against measurements. In 356 oxide cells both constants were a median 2% above those of a method in VASP, whose static constant erred by about 25% against measured oxides. That one was 1.6 to 1.8 times too high for five of nine films with much La or Zr, and only 0.4 to 0.6 of the four highest measured constants, those of Nb₂O₅, SrTa₂O₆, LaLuO₃ and a bismuth borate.", "electronic_dielectric_constant": 2.36, "static_dielectric_constant": 5.13, "mean_born_charges_e": {"Al": 2.72, "B": 2.23, "O": -1.63, "Si": 3.19, "Zn": 1.97}}, "run_times": ["r²SCAN+rVV10 relaxation, perturbation theory with a field and Allen–Feldman sums in our DFT code (99 atoms): 393 s on 16 vCPUs (AMD EPYC)."]}